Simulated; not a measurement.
{"film": "amorphous InGaZnO₄ (cooled at 3 K/ps)", "defect": "one added H", "method": "Plane-wave PAW DFT in VASP 6.6.1, with the potentials In_d, Ga_d_GW, Zn, O and H, at 450 eV, in a periodic amorphous cell of about 72 metal atoms, made self-consistent at the one k-point (¼, ¼, ¼). Each run begins with a rough one in PBEsol, which in a charged cell gives a BRMIX warning, as it starts from neutral atoms. Every run is a single point at a structure that r²SCAN relaxed in our DFT code, in a cell that a learned potential had quenched. A defect's structure is a minimum from a search about one site. It needn't be the lowest there, nor its charge the stable one. The cell has one defect for about 100 O, and a uniform background cancels any charge. Its O are matched to the perfect film's by the least movement, which also names any vacant site, and a distance from the defect is from the nearest of that site and its H. r²SCAN and LAK are meta-GGAs, and HSE06 is a screened hybrid. A shift is a core electron's binding energy, as XPS sees it, less its element's mean in the perfect cell. An initial-state shift has no hole, and is that of the depth of r²SCAN's 1s level, for the metals too. A shift with the hole comes from the cost in total energy of taking an electron from one atom's O 1s, In 3d, Ga 2p or Zn 2p shell and out of the cell, while the valence electrons relax, without spin, and the atoms and the other core electrons are held. That cost less the 1s level's depth is set against its mean over eight O, or two atoms of that metal, drawn at random from the perfect cell, and the difference is added to the initial-state shift. A defect's cell is aligned with the perfect one on the levels of the half of the atoms that lie furthest from the defect. The atoms described are any hydroxyl's O, the nearest metal to any H on metal and, where electrons are trapped, the nearby metal or pair of metals whose spheres gain most s electrons in r²SCAN. Beside an H, those must also match the metals that hold the electrons in our DFT code. If that leaves no O or no metal, the most changed one is added, which is that within 4 Å whose 1s level the defect moves most, up or down. In, Ga and Zn count as bonded to O within 2.65, 2.35 and 2.5 Å, and to H within 2.45, 2.2 and 2.25, and H to O within 1.3.", "film's_making": "The film is modelled by 8 cubic, periodic and stoichiometric cells of 168 atoms, with no surface and no hydrogen of their own. A learned potential cooled each from a melt, at 3 K/ps from 1,900 to 700 K, at no pressure. r²SCAN relaxed the cells to zero pressure, though a cube keeps a shear stress of about 1 GPa, and aged them: it put a vacancy (neutral, and +2) or a proton at each O, or a hydride beside each metal atom, relaxed, undid that and relaxed again, and kept any form that was over 0.04 eV lower with no O–O or metal–metal bond. A wider search can still find lower ones. A sputtered or ALD film isn't made so, and its structure may differ.", "known_errors": "An initial-state shift can have the wrong sign beside a defect: in our first 450 or so defects, r²SCAN's hole added 0.4 to 1.0 eV at a hydroxyl, and took 0.3 to 1.0 eV from a metal with trapped electrons, 0.2 ± 0.1 from a hydride's metal and 0.1 ± 0.2 from an O beside a vacancy. Beside a charged defect that was alone, with no free carriers, the shifts would be roughly 0.2 eV higher for each positive charge and lower for each negative one, which can be 100% of them, and that isn't added. The few drawn atoms leave the zero of the shifts with a hole unsure by about 0.04 eV, or 8% of a shift of 0.5 eV. In five defects' cells, a cutoff of 600 eV or four k-points moved r²SCAN's shifts by at most 0.01 eV, or 2% of their mean size. Between gases, such shifts were within about 5% of those of PySCF with all electrons, though each metal had only two or three gases. No larger cell was tried, and no second code has repeated a film.", "lab_check": "Against hydroxyls' measured O 1s shifts in eight crystalline hydroxides and oxyhydroxides, r²SCAN's were 14% (0.16 eV) off on average, mostly too small, which passes our bar of 25%. LAK's and HSE06's were 12% off. In amorphous InGaZnO₄, ZnGa₂O₄ and ZnAl₂O₄, seven separations of O 1s from a metal's line, less the same in that metal's own oxide, were 92% (0.23 eV) off in r²SCAN, which misses that bar, though the sources themselves scatter by 0.1 to 0.3 eV. The shifts of metal–metal bonds in GaSe and InSe had the right sign and were 33% too small, but are too few for a test. No shift at a vacancy or a hydride was checked.", "series": "XPS shifts: added H atoms in amorphous InGaZnO₄ (cooled at 3 K/ps)", "cell": {"name": "cell 6, site 148", "atoms_with_no_defect": "In24 Ga24 Zn24 O96", "side_Å": 12.9, "film's_density_g/cm³": 5.88}, "charge": "+1", "hydrogen_is": "a hydroxyl", "atoms_within_4_Å_of_the_defect_or_described_below,_by_their_numbers_in_this_cell,_xyz_in_Å": "H 168: 0.00 0.00 0.00; O 79: 0.09 -0.93 0.30; O 117: 0.07 1.93 -0.30; Ga 38: 1.62 -1.79 -0.27; Zn 60: -1.19 -1.31 1.82; O 145: -1.04 0.88 2.26; In 18: 0.56 2.16 1.79; Zn 56: 1.91 2.14 -1.00; O 108: 3.14 -0.80 0.30; Ga 37: -1.45 2.92 -0.51; O 127: 2.51 2.03 0.82; O 150: 1.69 0.45 2.88; O 162: -2.13 -2.15 -1.69; Ga 27: 3.06 0.53 1.66; O 115: 2.19 -1.92 -1.99; Zn 62: -2.97 1.03 1.69; O 151: -3.15 -0.84 1.45; O 148: 2.53 0.98 -2.41; Ga 26: -3.19 -1.75 -0.16; O 98: -2.00 2.09 -2.27; O 128: -1.99 -3.06 0.76; O 149: 1.46 -3.50 0.40; O 142: -3.03 2.36 0.32", "atoms": [{"line": "O 1s of atom 79", "is": "a hydroxyl's O", "neighbours_(and_how_many_O_each_metal_has)": "Ga at 1.84 Å (4 O), Zn at 2.02 Å (5 O); H at 0.983 Å", "from_the_defect_Å": 0.98, "in_the_perfect_film": "Ga at 1.81 Å (4 O), Zn at 1.97 Å (4 O), Zn at 2.04 Å (5 O)", "moved_from_there_Å": 0.38, "initial-state_shift_in_r²SCAN_eV": 0.93, "of_which_the_change_from_the_perfect_film_eV": 1.22, "shift_with_the_hole_eV": {"r²SCAN": 1.78, "LAK": 1.92, "HSE06": 1.83}}, {"line": "Ga 2p of atom 38", "is": "the most changed metal within 4 Å", "neighbours": "O at 1.81, 1.84, 1.85 and 1.91 Å; nearest metal In at 3.10 Å", "from_the_defect_Å": 2.43, "in_the_perfect_film": "O at 1.81, 1.84, 1.89 and 1.96 Å; nearest metal Ga at 3.14 Å", "moved_from_there_Å": 0.31, "initial-state_shift_in_r²SCAN_eV": 0.41, "of_which_the_change_from_the_perfect_film_eV": 0.23, "shift_with_the_hole_eV": {"r²SCAN": 0.49, "LAK": 0.49, "HSE06": 0.53}}], "other_atoms_within_4_Å": {"columns": "the atom (and its neighbours), its distance from the defect in Å, its initial-state shift in r²SCAN, and the change in that from the perfect film, in eV", "rows": ["O 117 (InGaZn, was InGaZn2) 1.95 -0.38 -0.11", "Zn 60 (5 O, was 4 O) 2.54 -0.03 -0.06", "O 145 (In2Zn2, was In3Zn) 2.64 -0.55 0.07", "In 18 (6 O) 2.86 -0.06 0.17", "Zn 56 (4 O) 3.04 -0.35 -0.10", "O 108 (In2Ga2) 3.26 0.84 0.12", "Ga 37 (5 O) 3.30 -0.21 0.05", "O 127 (InGaZn) 3.34 -0.63 -0.15", "O 150 (InGa2) 3.37 -0.07 0.00", "O 162 (In2Ga) 3.47 -0.28 -0.03", "Ga 27 (4 O) 3.52 -0.16 -0.01", "O 115 (InGaZn) 3.52 -0.05 0.04", "Zn 62 (5 O) 3.57 -0.11 0.01", "O 151 (InGaZn2) 3.57 -0.01 0.11", "O 148 (InGaZn) 3.62 0.13 0.00", "Ga 26 (5 O) 3.64 -0.14 0.01", "O 98 (Ga2Zn2) 3.67 0.12 0.09", "O 128 (In2GaZn) 3.72 -0.01 -0.15", "O 149 (Ga2Zn) 3.82 0.65 0.17", "O 142 (InGaZn2) 3.85 0.11 0.25"]}, "initial-state_shifts_in_r²SCAN_of_the_cell's_95_O_other_than_a_hydroxyl's": {"mean_change_from_the_perfect_film_of_the_13_within_4_Å_eV": 0.03, "greatest_eV": {"here": 0.93, "at_the_same_sites_in_the_perfect_film": 0.91}, "number_over_+0.8_eV": {"here": 2, "at_the_same_sites_in_the_perfect_film": 2}}, "rough_addition_to_the_shifts_beside_the_defect_if_it_were_alone,_with_no_background_or_free_carriers,_as_a_point_charge_in_the_film's_calculated_static_permittivity_eV": 0.2, "mean_seconds_for_one_hole_on_16_vCPUs,_with_the_last_two_starting_from_r²SCAN's_orbitals": {"the start in PBEsol": 256, "r²SCAN": 447, "LAK": 434, "HSE06": 2613}, "run_times": ["r²SCAN ground state, with core levels and field gradients, in VASP, 2 runs (168 to 169 atoms): 799 to 802 s each on 16 vCPUs (AMD EPYC).", "single points with a core hole in r²SCAN, then LAK, then HSE06, in VASP, 2 runs (169 atoms): 2,695 to 4,806 s each on 16 vCPUs (AMD EPYC).", "LAK ground state, with core levels and field gradients, in VASP (169 atoms): 1,297 s on 16 vCPUs (AMD EPYC).", "HSE06 ground state, with core levels and field gradients, in VASP (169 atoms): 4,183 s on 16 vCPUs (AMD EPYC)."]}